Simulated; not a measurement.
{"formula": "HgCd(CO3)2", "space_group": "C2/c", "property": "orbital make-up of the electronic states", "method": {"name": "r²SCAN, with Löwdin's projections of the states", "program": "our DFT code", "known_error": "In our tests on 61 crystals, our DFT code and VASP agreed within 0.05 eV on a centre and 1 point on a share nine times in ten, but another choice of orbitals often changes a share by 10 to 60% of itself, and typically moves a centre by 0.1 eV, or by 0.3 for an early metal's d and 0.7 for a metal's p."}, "notes": ["Our DFT code projects the states on free atoms' orbitals, made orthogonal by Löwdin's method, and our own script averages over energy, so counts and shares are approximate.", "A shell's centre is the mean energy of the middle 80% of its filled states, over all its element's atoms, and its marks are the means around their 10% and 90% points. Its count includes its share of the bonds, so a formally empty shell has one too.", "What a shell has below the lowest energy that is counted, as in the 2s bands of N, O and F, is left out, so its count can be short.", "In our tests against measurement (in arXiv:1505.05245 and arXiv:2007.11150), r²SCAN put the d states of Zn and Cd 1.6 to 3.2 eV too high.", "Energies are from the valence-band top, and states are counted down to −12 eV, or −17 for Hg 5d and Cd 4d. A shell may have gaps between its marks, so its centre is a mean and needn't be a level. Weight in a distant band can pull a mark far out, and the centre too.", "The shares of the highest filled and the lowest empty state are means over any states that are degenerate with them. Those within 0.3 eV can differ, since a flatter band nearby can outweigh that state.", "These states are calculated without spin–orbit coupling, which would split Hg 5d.", "The remaining notes are on the crystal's structure and ground state.", "The gap of an oxide of Zn, Cd, In or tetravalent Sn in r²SCAN is often half the real one."], "caution": "Some of these results are doubtful; see the notes after them.", "values": {"filled_shells": {"Hg 5d": {"electrons_per_atom": 9.9, "centre_eV": -4.86, "lower_mark_eV": -6.7, "upper_mark_eV": -2.8}, "Cd 4d": {"electrons_per_atom": 10.0, "centre_eV": -6.63, "lower_mark_eV": -7.8, "upper_mark_eV": -5.0}, "C 2p": {"electrons_per_atom": 1.4, "centre_eV": -6.4, "lower_mark_eV": -7.7, "upper_mark_eV": -4.3}, "O 2p": {"electrons_per_atom": 4.9, "centre_eV": -3.68, "lower_mark_eV": -8.0, "upper_mark_eV": -0.9}}, "shares_within_0.3_eV_of_the_valence_band_top_percent": {"O 2p": 88, "Hg 5d": 9, "Cd 4d": 1, "the rest": 1}, "shares_within_0.3_eV_of_the_conduction_band_bottom_percent": {"O 2p": 9, "C 2p": 1, "the rest": 89}, "shares_of_the_highest_filled_state_percent": {"O 2p": 88, "Hg 5d": 9, "Cd 4d": 1, "the rest": 1}, "shares_of_the_lowest_empty_state_percent": {"O 2p": 6, "C 2p": 1, "the rest": 93}}, "structure": {"cell": {"a": 8.093, "b": 9.863, "c": 6.301, "beta": 105.44}, "sites": [["Hg", "4e", 0, 0.1183, 0.25], ["Cd", "4e", 0, 0.6015, 0.25], ["C", "8f", 0.2506, 0.3526, 0.2479], ["O", "8f", 0.1208, 0.4131, 0.1226], ["O", "8f", 0.1272, 0.0797, 0.6279], ["O", "8f", 0.2426, 0.279, 0.749]], "relaxed_in": "r²SCAN", "starting_structure": "a calculated one from the Alexandria database"}, "ground_state": {"method": "r²SCAN", "program": "our DFT code", "energy_above_hull_meV_per_atom": 26, "magnetic_order": "none"}, "notes_on_the_results": {"notes": ["The rest of the states lies in shells that aren't named, such as most elements' outer s, or in no orbital, as between the atoms. At the conduction-band bottom it is so large that the named shells are a poor description. Most metals' empty p shells aren't projected on, so their neighbours' counts and shares take in part of that weight."]}, "run_times": {"this_property": ["Our DFT code, r²SCAN single point with density of states (20 atoms, 4×4×4 k-mesh, 9×9×9 k-mesh for the density of states): 58 s on 16 vCPUs (Intel Xeon)."]}}